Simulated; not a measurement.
{"formula": "Zr3Mn", "space_group": "Cmcm", "property": "plasma frequency and Fermi velocity", "method": {"name": "r²SCAN", "program": "The DFT code and BoltzTraP2 26.3.1", "known_error": "In our tests on 28 metals, its plasma frequencies missed the measured ones by 13% in the median and were mostly too high, most of all in the magnets Fe and FeSn, at 1.7 and 2.6 times the measured."}, "notes": ["BoltzTraP2 interpolated the bands from 750 irreducible k-points. The sums over the Fermi surface are at 300 K, without spin–orbit coupling. The plasma frequency is Drude's, unscreened. All electrons are taken to have one mean free path λ, which isn't calculated. Correlations that make electrons heavier are left out.", "These are the figures of the magnetic order that is given, and can change much with that order.", "The remaining notes are on the crystal's structure and ground state.", "r²SCAN can give a metal moments that are too large, or that the real one lacks, and can choose the wrong order."], "caution": "The crystal's structure or ground state is in some doubt; see the notes after the results.", "structure": {"cell": {"a": 3.206, "b": 11.287, "c": 9.419}, "sites": [["Zr", "4c", 0, 0.0518, 0.25], ["Zr", "8f", 0, 0.369, 0.0402], ["Mn", "4c", 0, 0.7627, 0.25]], "relaxed_in": "r²SCAN", "starting_structure": "a calculated one from the Alexandria database"}, "values": {"plasma_frequency_eV": 2.29, "rms_fermi_velocity_1e5_m_per_s": 1.98, "resistivity_times_mean_free_path_1e-16_ohm_m2": 20.2, "lowest_plasma_frequency_eV": 1.66, "highest_plasma_frequency_eV": 3.19, "resistivity_times_mean_free_path_along_best_axis_1e-16_ohm_m2": 11.0, "resistivity_times_mean_free_path_along_worst_axis_1e-16_ohm_m2": 34.7}, "ground_state": {"method": "r²SCAN", "program": "dft", "energy_above_hull_meV_per_atom": 78, "magnetic_order": "antiferromagnetic"}, "notes_on_the_results": {"notes": ["The plasma frequency is 3.19 eV along a, 1.69 along b and 1.66 along c, with a root mean square of 2.29. On their own k-mesh, these sums have 1.09 states per eV and atom at the Fermi level.", "The resistivity times λ is 11.0 × 10⁻¹⁶ Ω m² along a, 34.7 along b and 34.7 along c, with a harmonic mean of 20.2.", "The remaining notes are on the crystal's structure and ground state.", "Learned potentials relaxed some other structures of this formula and put them higher, and DFT didn't calculate them, so one may still be lower.", "Against the structure on which the magnetic orders were first compared, the lowest one's relaxation strains the crystal by up to 1.1% and shifts atoms by up to 0.04 Å."]}, "run_times": {"this_property": ["r²SCAN single point with band energies, 8 runs (16 atoms, 320 k-points, spin-polarised): from 39 s (bands at 56 k-points) to 86 s (bands at 320 k-points) on 16 vCPUs (AMD EPYC), summing to 8.9 min.", "BoltzTraP2, band interpolation and Boltzmann transport, 4 runs (16 atoms, 30 bands): from 7 s (56 irreducible k-points) to 14 s (750 irreducible k-points) on 4 vCPUs (AMD EPYC), summing to 37 s.", "Together these used 2.4 vCPU-hours."]}}